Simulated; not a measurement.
{"formula": "AgCu2MnS4", "space_group": "I-42m", "property": "magnetic ground state among collinear orders", "method": {"name": "r²SCAN", "program": "dft", "known_error": "On metals of V to Ni other than oxides and halides in our tests, it told rightly whether a magnet has a net moment or is an antiferromagnet in 82 of 96, made strong magnets' net moments 14% too large on average, and gave moments to 13 of 22 that have no magnetic order. Its competing phases and elements may have used one too. Put on one zero, their energies agreed within 0.13 meV per atom in nine of ten, but about one magnetic run in fifty ended in another state."}, "notes": ["The moments are spins alone, and a site's is that within a sphere whose radius is about 0.4 of its atom's shortest bond.", "The polarisation is averaged over about 0.1 eV.", "Moments that are too large can reverse the polarisation's sign, as they do in iron.", "In our tests r²SCAN made most magnetic metals' net moments too large, a few by over half. A weak moment can be several times too large, and even a large one may not be real.", "Without a U, r²SCAN can turn an insulating sulfide or selenide with moments into a metal, as r²SCAN did GaV₄S₈ in our tests, though most such metals had no gap in HSE06 either."], "caution": "Some of these results are doubtful; see the notes after them.", "values": {"magnetic_order": "ferrimagnetic", "kind_of_order_is_decided_in_this_method": true, "net_moment_μB_per_formula_unit": 2.0, "magnetisation_T": 0.15, "site_moments_μB": {"Ag": -0.1, "Cu": -0.28, "Mn": 3.14, "S": -0.16}, "spin_polarisation_at_fermi_level_percent": 97, "list_of_orders": [{"order": "parallel spins on Mn with Cu opposed", "energy_meV_per_magnetic_atom": 0}, {"order": "spins opposed in 1/4 of the Mn–Mn pairs at 5.41 Å and 1/4 at 6.45 Å", "energy_meV_per_magnetic_atom": 52}, {"order": "spins opposed in half of the Mn–Mn pairs at 5.41 Å and half at 6.45 Å", "energy_meV_per_magnetic_atom": 83}, {"order": "spins opposed in none of the Mn–Mn pairs at 5.41 Å and all at 6.45 Å", "energy_meV_per_magnetic_atom": 91}, {"order": "spins opposed in all of the Mn–Mn pairs at 5.41 Å and half at 6.45 Å", "energy_meV_per_magnetic_atom": 93}]}, "structure": {"cell": {"a": 5.406, "c": 10.382}, "sites": [["Ag", "2a", 0, 0, 0], ["Cu", "4d", 0, 0.5, 0.25], ["Mn", "2b", 0, 0, 0.5], ["S", "8i", 0.2276, 0.2276, 0.3658]], "relaxed_in": "r²SCAN", "starting_structure": "a calculated one from the Alexandria database"}, "ground_state": {"method": "r²SCAN", "program": "dft", "energy_above_hull_meV_per_atom": 66}, "notes_on_the_results": {"notes": ["By their coarse meshes of k-points, the list's energies can be several meV off.", "This is the lowest state found from seven collinear starts. The list's distances and energies, per Mn, are from rougher runs with fewer k-points, on the structure relaxed from parallel spins. With the two compared states relaxed and with the full k-points, the best other state of short period whose large spins aren't parallel lies 77 meV per Mn higher. An order that turns over less often, as with two layers up and two down, lies closer to parallel spins, at +52 meV per Mn in the rougher runs, but isn't counted as the best other state.", "The minority spin has a gap of 1.59 eV, with the Fermi level within 0.05 eV of its lower edge."]}}